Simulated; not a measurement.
{"material": "amorphous SiO₂/largely crystalline HfO₂ with an oxide layer of 75% Sr and 25% Pr", "family": "dipole layers between amorphous silica and largely crystalline hafnia", "design": {"dopant": "Sr", "codopant": "Pr", "share": 25}, "added_cations_1e14_per_cm2": {"Pr": 1.81, "Sr": 5.44}, "method": "Learned potentials made this structure. NEP89 quenched the two films, and PET-MAD relaxed them, and then, with every mass set to 25 u, melted the middle of the stack at 5000 K, held it at 3200 K for 4.5 ps, cooled it to 1400 K in 9 ps and then to 100 K, and relaxed it. r²SCAN in our DFT code at 500 eV (PAW, Γ point, dipole correction) then relaxed it for up to 12 steps, towards 0.12 eV/Å. Atoms tagged 0 stayed where the potentials put them, and those tagged 2 moved as one body. The undoped stacks' and crystalline oxides' values were calculated beforehand in our DFT code, with the same PAW files. A threshold shift is the vacuum step of a blank, which is the same stack with a layer of HfO₂, less this stack's. The learned potential is poor for open 4f shells, so it melted La in place of Pr, and only the DFT relaxation tells the two apart. There Pr is trivalent, with its 4f electrons held in the core, so their levels are left out of the gap.", "check_against_measurements": "This method missed its check: for six elements, differences between mean shifts were 0.32 V off, where 0.25 was allowed and predicting no change gives 0.44. That supports a large change's direction, and not its size. The other quantities are unchecked. No measured shift was compared for Pr. Measured with Sr alone, in other stacks: the most negative of five caps of unknown dose (Kirsch et al., Applied Physics Letters, 2008), whose shifts were 0.25 to 0.6 V in size (Sivasubramani et al., VLSI Symposium 2007).", "limits": "There is no silicon channel, gate metal or fixed charge, and the layer was put at the interface by hand. The potentials have no explicit long-range electrostatics. PET-MAD's energies favour large dipoles more than r²SCAN's do, so it probably exaggerates differences between layers. The slab's free faces can set its gap. The melt's height is fixed by an assumed volume for each oxide, which the added thickness mostly repeats.", "note": "This is one small glass. Its step scatters from glass to glass by 0.6 to 1.2 V, depending on the layer, so only the mean of many is a prediction. A state's shares are as our DFT code divides it among the atoms, and another division would give other shares.", "caution": "Some of these results are doubtful; see the notes after them.", "zero_of_the_shifts": "The blank only adds HfO₂ to HfO₂, which should shift nothing, yet its vacuum step lies 0.26 ± 0.05 V from that of the stack with no layer, for an unknown cause. So the zero of these shifts is unsure by about that much, and those from the blank were mostly more negative than the measured ones.", "threshold_shift_of_all_cells_V": {"mean": -0.888, "standard_error": 0.077, "cells": 127, "mean_from_the_stack_with_no_layer": -0.621}, "r2SCAN": {"vacuum_step_hafnia_less_silica_eV": 0.114, "slab_gap_eV": 3.867, "highest_filled_state_shares": {"O": 0.94, "Si": 0.0, "Hf": 0.05, "Pr": 0.0, "Sr": 0.0}, "lowest_empty_state_shares": {"O": 0.69, "Si": 0.25, "Hf": 0.0, "Pr": 0.01, "Sr": 0.04}, "threshold_shift_V": -1.537, "largest_force_left_eV_per_angstrom": 0.375, "dopants": {"Pr": {"effective_coordination_number": 5.17, "oxygen_bond_angstrom": 2.418, "share_of_its_oxygens_on_Si": 0.67, "share_of_its_oxygens_on_Hf": 0.56}, "Sr": {"effective_coordination_number": 5.01, "oxygen_bond_angstrom": 2.528, "share_of_its_oxygens_on_Si": 0.62, "share_of_its_oxygens_on_Hf": 0.58}}, "Si_O_Si_bridges": 38, "oxygens_on_one_Si": 20, "O_O_bonds": 0}, "structure_from_the_learned_potentials": {"cell_angstrom": [10.5, 10.5, 29.0], "elements": "O O Si O O O O O O Si Si O Si Si Si O O O Si O O O Si O O O Si Si O O Si O O O Si O Si O O Si O O O O O Si O Si O Si Si O O Si Si Si O O O O O Si O O O O Si Si O O O O Hf Hf O Hf O O Hf O Hf O O Hf Hf O Hf O Hf O O O O O O Hf O O O O O Hf O Hf O O Hf Hf O O Hf O O O O O O O O O Hf O O O O Hf O O Hf Hf Hf O O Hf O Hf Hf O O O O O Hf O O Pr Pr Sr O Sr O O Sr O O Sr O O O Sr Sr", "tags": "10000100011111010100010000011110100100011101110110011100100100010010101011121212111122212122221111112211112121212221212212112212111122222222112211111111111111111", "positions_angstrom": [[5.096, 4.372, 10.089], [2.27, 1.735, 8.355], [4.449, 5.534, 6.157], [8.019, 7.15, 5.164], [8.524, 3.012, 6.389], [4.186, 4.41, 12.389], [5.318, 6.712, 5.416], [0.569, 9.319, 8.604], [6.514, 10.289, 7.655], [1.899, 1.753, 9.965], [2.948, 9.542, 10.322], [6.243, 8.524, 9.945], [6.034, 4.051, 15.562], [4.606, 9.845, 12.638], [6.81, 8.898, 8.472], [0.737, 0.016, 17.916], [5.598, 1.404, 5.792], [8.398, 8.939, 9.068], [6.651, 0.181, 6.056], [6.735, 7.722, 7.362], [9.37, 0.597, 7.808], [5.752, 8.62, 12.552], [8.494, 4.187, 7.502], [1.124, 5.967, 8.28], [9.398, 8.479, 6.855], [2.342, 7.92, 7.133], [1.857, 1.486, 6.767], [9.486, 3.036, 10.154], [3.028, 2.731, 10.633], [0.242, 6.784, 10.694], [0.447, 10.48, 16.279], [7.057, 4.287, 8.202], [0.803, 7.556, 13.822], [2.818, 5.676, 6.063], [5.484, 4.293, 8.546], [8.224, 5.694, 18.014], [4.62, 2.615, 6.289], [8.17, 0.663, 5.62], [8.886, 5.684, 7.085], [7.014, 8.722, 11.492], [1.846, 0.24, 10.691], [4.523, 3.918, 14.937], [1.88, 10.378, 6.535], [2.562, 5.339, 10.442], [8.266, 2.068, 10.468], [1.598, 6.543, 9.888], [4.791, 5.529, 7.752], [3.568, 4.784, 13.876], [7.964, 7.456, 11.826], [1.972, 9.331, 7.768], [1.638, 6.504, 6.813], [8.071, 0.709, 18.097], [3.24, 9.252, 13.192], [3.653, 4.207, 10.892], [9.27, 1.555, 6.485], [6.573, 7.714, 5.742], [2.432, 7.967, 10.27], [0.367, 1.914, 6.208], [4.869, 4.063, 5.557], [6.553, 2.829, 16.548], [4.868, 2.918, 7.891], [9.285, 6.987, 6.203], [3.149, 9.836, 8.76], [9.685, 9.493, 16.046], [9.59, 3.572, 8.53], [6.321, 9.27, 5.27], [4.504, 9.453, 17.039], [9.541, 9.507, 8.111], [0.449, 2.321, 10.3], [3.066, 2.214, 5.97], [9.392, 4.3, 11.154], [0.346, 6.641, 5.812], [6.011, 1.94, 18.299], [8.136, 9.896, 19.644], [3.099, 8.118, 20.148], [3.01, 0.603, 22.298], [8.056, 8.247, 18.761], [8.259, 9.694, 21.82], [6.668, 6.874, 17.76], [6.508, 7.289, 23.833], [10.114, 1.766, 18.519], [7.204, 3.93, 14.422], [1.687, 10.003, 15.401], [2.463, 8.146, 14.736], [10.009, 5.85, 22.31], [3.005, 4.476, 23.783], [8.263, 3.186, 23.406], [3.699, 6.379, 14.104], [4.761, 8.437, 23.404], [5.543, 8.7, 18.15], [1.261, 6.966, 22.017], [4.758, 1.721, 22.013], [4.76, 6.968, 22.015], [3.007, 9.726, 23.766], [4.524, 8.767, 15.611], [2.614, 6.874, 18.411], [10.034, 0.178, 20.098], [8.954, 3.237, 17.737], [7.354, 7.83, 16.11], [6.577, 5.745, 20.144], [10.008, 7.288, 23.832], [3.01, 5.849, 22.31], [1.376, 2.667, 18.578], [1.066, 4.281, 19.746], [6.099, 5.487, 16.265], [1.363, 5.311, 18.05], [6.508, 5.853, 22.307], [4.472, 9.467, 19.802], [10.013, 2.036, 23.826], [6.292, 0.256, 20.047], [8.26, 8.44, 23.404], [2.945, 5.295, 20.148], [8.264, 4.445, 21.827], [1.264, 1.72, 22.008], [1.255, 9.692, 21.819], [0.864, 7.896, 18.896], [6.512, 9.732, 23.776], [2.201, 7.234, 16.504], [4.765, 9.693, 21.82], [10.014, 4.478, 23.784], [1.439, 9.589, 19.598], [3.009, 2.033, 23.833], [6.692, 3.234, 19.651], [9.845, 3.029, 20.08], [4.755, 4.442, 21.827], [4.759, 3.185, 23.408], [10.024, 4.342, 15.222], [6.51, 4.479, 23.778], [4.885, 4.634, 19.657], [8.359, 4.464, 19.58], [8.767, 2.998, 15.717], [4.425, 3.073, 18.478], [8.258, 6.969, 22.015], [10.011, 0.601, 22.3], [6.509, 2.039, 23.829], [1.26, 8.436, 23.404], [6.509, 0.603, 22.301], [3.012, 7.286, 23.836], [10.009, 9.73, 23.775], [8.261, 1.72, 22.013], [10.024, 5.573, 20.205], [3.071, 0.343, 20.179], [1.262, 3.185, 23.406], [1.26, 4.441, 21.824], [4.639, 6.169, 18.349], [7.502, 10.108, 15.935], [7.219, 1.8, 12.529], [0.189, 5.263, 13.084], [5.202, 0.431, 17.108], [10.252, 8.875, 12.158], [7.856, 10.054, 11.794], [5.365, 0.627, 13.209], [10.019, 7.055, 16.971], [4.294, 10.018, 11.026], [2.098, 4.215, 13.995], [6.082, 6.93, 14.277], [3.193, 9.381, 18.003], [8.3, 1.368, 14.522], [10.45, 1.603, 16.255], [8.574, 6.17, 9.98], [1.778, 3.554, 16.313]]}, "structure_after_r2SCAN": {"cell_angstrom": [10.5, 10.5, 29.0], "elements": "O O Si O O O O O O Si Si O Si Si Si O O O Si O O O Si O O O Si Si O O Si O O O Si O Si O O Si O O O O O Si O Si O Si Si O O Si Si Si O O O O O Si O O O O Si Si O O O O Hf Hf O Hf O O Hf O Hf O O Hf Hf O Hf O Hf O O O O O O Hf O O O O O Hf O Hf O O Hf Hf O O Hf O O O O O O O O O Hf O O O O Hf O O Hf Hf Hf O O Hf O Hf Hf O O O O O Hf O O Pr Pr Sr O Sr O O Sr O O Sr O O O Sr Sr", "tags": "10000100011111010100010000011110100100011101110110011100100100010010101011121212111122212122221111112211112121212221212212112212111122222222112211111111111111111", "positions_angstrom": [[5.118, 4.332, 10.094], [2.27, 1.735, 8.355], [4.449, 5.534, 6.157], [8.019, 7.15, 5.164], [8.524, 3.012, 6.389], [4.123, 4.295, 12.351], [5.318, 6.712, 5.416], [0.569, 9.319, 8.604], [6.514, 10.289, 7.655], [1.853, 1.756, 9.955], [2.891, 9.532, 10.341], [6.134, 8.427, 9.854], [5.556, 3.625, 15.203], [4.336, 9.516, 12.628], [6.81, 8.898, 8.472], [-0.011, -0.484, 17.367], [5.598, 1.404, 5.792], [8.376, 8.96, 9.07], [6.651, 0.181, 6.056], [6.735, 7.722, 7.362], [9.37, 0.597, 7.808], [5.409, 8.239, 12.433], [8.494, 4.187, 7.502], [1.124, 5.967, 8.28], [9.398, 8.479, 6.855], [2.342, 7.92, 7.133], [1.857, 1.486, 6.767], [9.382, 2.94, 10.107], [3.038, 2.69, 10.586], [0.251, 6.623, 10.705], [-0.188, 10.181, 15.74], [7.057, 4.287, 8.202], [0.361, 7.214, 13.763], [2.818, 5.676, 6.063], [5.484, 4.293, 8.546], [7.707, 5.417, 17.584], [4.62, 2.615, 6.289], [8.17, 0.663, 5.62], [8.886, 5.684, 7.085], [6.725, 8.454, 11.448], [1.81, 0.261, 10.653], [3.975, 3.52, 14.798], [1.88, 10.378, 6.535], [2.617, 5.32, 10.36], [8.26, 1.833, 10.349], [1.602, 6.522, 9.885], [4.791, 5.529, 7.752], [3.189, 4.509, 13.708], [7.642, 7.168, 11.757], [1.972, 9.331, 7.768], [1.638, 6.504, 6.813], [7.577, 0.359, 17.629], [2.829, 8.956, 12.766], [3.638, 4.165, 10.828], [9.27, 1.555, 6.485], [6.573, 7.714, 5.742], [2.414, 7.945, 10.17], [0.367, 1.914, 6.208], [4.869, 4.063, 5.557], [6.171, 2.42, 16.118], [4.868, 2.918, 7.891], [9.285, 6.987, 6.203], [3.149, 9.836, 8.76], [9.04, 9.312, 15.22], [9.59, 3.572, 8.53], [6.321, 9.27, 5.27], [3.943, 9.234, 16.647], [9.541, 9.507, 8.111], [0.428, 2.402, 10.316], [3.066, 2.214, 5.97], [9.034, 4.204, 11.036], [0.346, 6.641, 5.812], [5.624, 1.546, 17.92], [7.634, 9.545, 19.189], [2.624, 7.777, 19.617], [2.488, 0.21, 21.861], [7.428, 7.92, 18.313], [7.738, 9.302, 21.383], [6.121, 6.557, 17.257], [5.987, 6.897, 23.396], [9.559, 1.398, 18.082], [6.604, 3.536, 13.934], [1.048, 9.745, 14.81], [2.113, 7.81, 14.438], [9.488, 5.458, 21.873], [2.484, 4.084, 23.346], [7.742, 2.793, 22.969], [3.301, 6.096, 13.953], [4.24, 8.045, 22.967], [4.827, 8.281, 17.704], [0.74, 6.574, 21.58], [4.237, 1.329, 21.576], [4.239, 6.576, 21.578], [2.486, 9.334, 23.329], [3.964, 8.676, 15.17], [2.148, 6.402, 18.08], [9.535, -0.185, 19.643], [8.462, 2.938, 17.333], [6.741, 7.534, 15.596], [6.065, 5.355, 19.723], [9.487, 6.896, 23.395], [2.488, 5.457, 21.873], [0.868, 2.21, 18.178], [0.542, 3.855, 19.319], [5.722, 5.08, 15.82], [0.885, 4.877, 17.596], [5.987, 5.46, 21.87], [3.933, 9.192, 19.37], [9.492, 1.644, 23.389], [5.786, -0.086, 19.578], [7.738, 8.048, 22.968], [2.438, 4.88, 19.711], [7.743, 4.052, 21.39], [0.742, 1.328, 21.571], [0.734, 9.3, 21.382], [0.39, 7.505, 18.486], [5.99, 9.34, 23.339], [1.874, 7.044, 16.24], [4.244, 9.301, 21.383], [9.493, 4.086, 23.347], [0.916, 9.252, 19.084], [2.488, 1.64, 23.396], [6.222, 2.88, 19.238], [9.318, 2.648, 19.646], [4.234, 4.05, 21.39], [4.238, 2.793, 22.971], [9.494, 4.15, 14.86], [5.989, 4.087, 23.341], [4.41, 4.208, 19.227], [7.853, 4.162, 19.143], [8.342, 2.719, 15.328], [3.99, 2.659, 18.013], [7.737, 6.577, 21.578], [9.49, 0.209, 21.863], [5.988, 1.647, 23.392], [0.738, 8.044, 22.967], [5.988, 0.211, 21.864], [2.491, 6.894, 23.399], [9.488, 9.338, 23.338], [7.74, 1.328, 21.576], [9.538, 5.196, 19.75], [2.502, 0.005, 19.8], [0.741, 2.793, 22.969], [0.738, 4.049, 21.388], [4.148, 5.696, 17.889], [6.713, 9.855, 15.232], [6.791, 1.548, 12.188], [-0.098, 5.077, 12.823], [4.842, 0.096, 16.678], [9.856, 9.103, 12.811], [7.499, 9.795, 11.848], [5.185, 0.12, 13.443], [9.565, 6.687, 16.554], [4.271, 10.033, 11.042], [1.747, 3.879, 13.622], [5.954, 6.231, 13.688], [2.643, 9.457, 17.578], [7.958, 1.151, 14.038], [9.969, 1.34, 15.813], [8.635, 6.2, 9.874], [1.482, 3.051, 15.975]]}, "notes_on_the_results": {"known_limit": "Where our DFT code holds a lanthanide's 4f shell in the core, it uses pslibrary's PAW files with an added f projector. That projector was set by agreement with VASP, so a repeat in VASP isn't wholly independent. "}, "run_times": ["melt and quench of 2 cells with the learned potential PET-MAD, 64 runs (161 atoms): 2,069 to 5,123 s each on 4 vCPUs (AMD EPYC, Intel Xeon).", "r²SCAN relaxation in our DFT code, 127 runs (161 atoms): 134 to 1,292 s each on 16 vCPUs (AMD EPYC, Intel Xeon).", "HSE06 single point in our DFT code, 4 runs (161 atoms): 418 to 782 s each on 16 vCPUs (AMD EPYC, Intel Xeon)."]}